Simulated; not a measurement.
{"subject": "Diffusion of the Co interstitial along the coincidence interface of B20 CoSi(001) with O-terminated α-quartz SiO2(0001)", "series": ["Interstitials diffusing along the coincidence interface of B20 CoSi(001) with O-terminated α-quartz SiO2(0001), in which the moving element changes", "Diffusion of the Co interstitial along interfaces of CoSi (B20), in which the liner or cap changes"], "method": "Plane-wave PAW r²SCAN, at a cutoff of 540 eV, with no spin–orbit coupling, zero-point energy, tunnelling or entropy. The periodic cell has 281 sites and one defect, 8.8 Å from its images. Its size is fixed, as are the atoms at its second interface, 11.4 Å away. The perfect crystal's cell has 128 sites, and meshes that are about as dense. The perfect crystal's lowest form was also relaxed in r²SCAN in a cell of 432 sites. That changes its lowest energy by -0.11 eV in r²SCAN, and the segregation energies count from there. PBEsol and RPBE take r²SCAN's change. The perfect crystal's barriers are still the smaller cell's. A learned potential proposed the defect's forms and the hops between them, some of several atoms at once, from 4.5 Å into the CoSi, where heights are negative, to 1.0 Å beyond the interface. An optimiser of ours then relaxed on r²SCAN's forces the forms that might be lowest, and the forms and saddles of the lowest routes, aiming at 0.03 eV/Å, on 3 k-points and with a Gaussian smearing of 0.25 eV. Those runs had no spin. For some lesser hop it found only a path that stays under the route's top, and no saddle. Hops in which atoms pass from site to site in a ring round the cell, or that take an antisite about half its width from the rest of the defect, were left out. Each relaxed hop was traced from end to end, in steps that move no atom by more than about 1 Å, so a short one may have no points but its ends and its top. No frequencies were calculated. Each energy is a single point on 18 k-points, with a search for lower electronic states, extrapolated from a smearing of 0.15 eV. There the program solves a few k-points and interpolates to the rest, and the search's trials take a coarser mesh. The other methods are such single points on r²SCAN's deciding structures, on 18 k-points, scaled to their own volume of CoSi: PBEsol (510 eV, lengths × 1.0007) and RPBE (510 eV, lengths × 1.0174). Lengths, charges and moments are r²SCAN's. A route is a chain of hops that carries the defect on without end, at least partly along the named direction, and its migration barrier is its highest point over that defect's lowest form. Forms with Co on the other element's site, beside an extra atom of that, were sought too, and a barrier counts from one if it's lowest. Hops to them weren't sought systematically, though any that turned up count, and that atom wasn't followed away. The clean interface has the crystal's composition, and a strongly bound defect may mean that a real one doesn't. Each migration barrier counts from the lowest state in its own cell, so where the interface binds the mover it can have a higher one than the crystal and still carry more.", "known_errors": "In random cases without a gap, a second search, twice as hard and on another potential, changed the easiest direction's value by 0.03 eV on average (2% of the mean value), and by over 0.1 eV in 4 of 32, and the other direction's by 0.02 eV on average (1% of the mean value), and by over 0.1 eV in 3 of 32. In tests, mostly of metals' grain boundaries, a new search in a cell of about twice the area changed the easiest direction's value by 0.15 eV on average (8% of the mean value), and by over 0.1 eV in 7 of 12, and the other direction's by 0.13 eV on average (6% of the mean value), and by over 0.1 eV in 3 of 11. One ordered boundary or interface at 0 K isn't a real one, which is more disordered and has many routes. ", "lab_check": "This sort missed its lab check, of activation energies along wires' interfaces. Differences between liners or caps were off by 0.39 eV, or 128% of their measured size. Real liners and caps are often amorphous, and ours are crystals.", "clean_interface": {"method": "r²SCAN", "surface_cells_of_wire_and_partner": [8, 7], "angle_between_their_shortest_lattice_vectors_deg": 0.0, "wire_strain_percent": 0, "partner_principal_strains_percent": [2.9, 1.8], "wire_thickness_A": 11.4, "partner_thickness_A": 11.0, "wire_atoms_in_a_full_layer": 32, "wire_atoms_added_at_the_interface": 2, "wires_outer_layers": [{"atoms": 34, "spacing_from_the_partners_first_layer_A": 1.99}], "pairs_across_the_interface": {"Co-O": {"shortest_A": 1.89, "within_2.3_A": {"pairs_per_nm2": 2.6, "mean_A": 2.13}}, "Co-Si": {"shortest_A": 3.05}, "Si-O": {"shortest_A": 1.63, "within_2.12_A": {"pairs_per_nm2": 9.1, "mean_A": 1.69}}, "Si-Si": {"shortest_A": 2.9}}, "work_of_parting_one_layer_within_the_wire_J_m2": 3.19, "partner": "Every layer of it has distorted, by 0.24 to 0.76 Å.", "doubts": ["Some of these results are doubtful; see the notes after them."], "found_by": "learned potentials' searches over translations and the number of the wire's formula units, with the lowest forms relaxed in r²SCAN. The orientation and termination were chosen, and the interface was kept sharp.", "antisites": "The clean interface already has Si on a site of the crystal's Co (0.2 Å from the plane) and Co on a site of the crystal's Si (1.7 Å from the plane). Sites here are named by their atoms in the clean cell. So a guest or vacancy in such an atom's place is really on the other sublattice, and its binding includes that antisite's removal, while the other element in its place restores the crystal's order.", "notes_on_the_results": {"doubts": ["It has an electronic state 2.21 eV a cell below the one in which it was relaxed."]}}, "doubts": ["Some of these results are doubtful; see the notes after them."], "in_the_perfect_crystal": [{"defect": "the Co interstitial", "searched": {"PET-OMAT": {"starts": 89, "forms": 2, "paths": 175}, "r²SCAN": {"forms": 2, "paths": 5}}, "forms": [{"form": "A", "atoms_between_sites": ["Co"], "Co_atom_farthest_off_a_site": {"neighbours_A": {"Si": [1.99, 1.99, 1.99], "Co": [2.16]}, "next_atom_beyond_those_A": 2.4, "Voronoi_volume_A3": 8.8, "from_the_nearest_Co_site_A": 1.89, "Bader_charge_e": -1.74, "moment_muB": 0.82}, "host_atoms_well_off_their_sites": 1, "over_the_lowest_form_eV": {"r²SCAN": 0.0}}, {"form": "B", "atoms_between_sites": ["Co"], "Co_atom_farthest_off_a_site": {"neighbours_A": {"Si": [1.96, 2.08, 2.08], "Co": [2.15, 2.17]}, "next_atom_beyond_those_A": 2.41, "Voronoi_volume_A3": 9.0, "from_the_nearest_Co_site_A": 1.84, "Bader_charge_e": -1.32, "moment_muB": 0.7}, "host_atoms_well_off_their_sites": 1, "over_the_lowest_form_eV": {"r²SCAN": 0.6}}], "main_hops": [{"hop": 1, "between_forms": ["B", "A"], "atoms_that_move_A": [["Si", 0.67]], "Si_at_the_top": {"neighbours_A": {"Co": [1.96, 2.11, 2.26, 2.26, 2.35, 2.41], "Si": [2.3, 2.36]}, "next_atom_beyond_those_A": 2.84, "Voronoi_volume_A3": 9.6, "Bader_charge_e": 0.88, "moment_muB": -0.01}, "top": "Its higher end, as no barrier was found between the two.", "top_over_its_two_ends_eV": {"r²SCAN": [0.0, 0.6]}, "top_over_the_lowest_form_eV": {"r²SCAN": 0.6}}, {"hop": 2, "between_forms": ["A", "B"], "atoms_that_move_A": [["Co", 2.64]], "Co_at_the_top": {"neighbours_A": {"Si": [1.97, 2.16, 2.3, 2.51], "Co": [2.11, 2.23, 2.49, 2.52]}, "next_atom_beyond_those_A": 2.81, "Voronoi_volume_A3": 9.8, "moment_muB": 0.98}, "top_over_its_two_ends_eV": {"r²SCAN": [1.4, 0.8]}, "top_over_the_lowest_form_eV": {"r²SCAN": 1.4}}], "lowest_route_in_any_direction": {"hops_in_a_repeat": 6, "repeat_A": 6.19, "highest_hop": 2, "migration_barrier_eV": {"r²SCAN": 1.4, "PBEsol": 1.29, "RPBE": 1.22}}}], "structures": {"of": "the Co interstitial, at the interface, relaxed in r²SCAN", "cell_A": [[8.7644, 0.0, 0.0], [-4.3822, 17.5288, 0.0], [0.4487, 0.4788, 22.386]], "interface_at_z_A": 11.19, "symbols": "Si Si Si Si Si Si Si Si Si Si Si Si Si Si Si Si Si Si Si Si Si Si Si O O O O O O O O O O O O O O Co Co Co Co Co Co Co Co Co Co Co Co Co Co Co Co Si Si Si Si Si Si Si Si Si Si Si Si Si Si Si Si Si Si Si Si Si Si Si Si Si Si Si Si Si Si Si Si Si Si Si Si Si Si Si Si Si Si Si Si Si Si Si Si Si Si Si Si Si Si Si Si Si Si Si Si Si Si Si Si O O O O O O O O O O O O O O Si Si Si Si Si Si Si O O O O O O O O O O O O O O Si Si Si Si Si Si Si O O O O O O O O O O O O O O Si Si Si Si Si Si Si O O O O O O O O O O O O O O Si Si Si Si Si Si Si O O O O O O O O O O O O O O Si Co Co Co Co Co Co Co Co Co Co Co Co Co Co Co Co Co Co Co Co Co Co Co Co Co Co Co Co Co Co Co Co Co Co Co Co Co Co Co Co Co Co Co Co Co Co Co Co Co Co Co Co Co Co Co Co Co Co Co Co Co Co Co Co Co Co", "lowest_form_A": [[0.9, 15.66, 0.51], [4.96, 2.11, 0.06], [5.24, 7.02, 0.19], [-2.28, 12.12, 22.08], [-3.54, 15.67, 0.5], [0.88, 2.58, 0.45], [0.78, 6.86, 0.58], [0.8, 11.45, 0.41], [8.27, 0.21, 1.28], [-0.5, 4.6, 1.25], [-0.51, 8.98, 1.32], [-0.5, 13.46, 1.44], [3.87, 0.14, 1.44], [3.84, 4.6, 1.36], [3.88, 9.06, 1.36], [3.88, 13.31, 1.33], [-2.71, 14.77, 20.3], [5.92, 9.87, 20.24], [5.9, 5.01, 20.36], [1.41, 17.56, 20.33], [1.66, 12.05, 20.29], [1.94, 6.84, 20.29], [1.78, 1.91, 20.29], [-2.03, 13.55, 21.18], [6.08, 8.74, 21.4], [6.09, 3.86, 21.54], [1.16, 16.25, 21.25], [1.64, 10.84, 21.44], [2.26, 5.49, 21.06], [2.32, 0.68, 21.15], [5.6, 11.29, 20.96], [5.63, 6.3, 21.34], [5.6, 1.4, 21.22], [1.35, 13.19, 21.42], [1.5, 8.0, 21.43], [0.96, 2.95, 21.24], [5.34, 15.82, 21.3], [6.09, 0.32, 0.77], [6.08, 4.74, 0.55], [6.12, 9.21, 0.72], [-2.66, 13.54, 0.8], [1.72, 0.31, 0.61], [1.71, 4.81, 0.56], [1.74, 9.0, 0.38], [1.7, 13.53, 0.73], [3.03, 15.62, 1.56], [7.42, 2.46, 1.52], [-1.41, 6.84, 1.45], [-1.29, 11.28, 1.37], [-1.38, 15.61, 1.59], [3.06, 2.44, 1.38], [3.08, 6.92, 1.45], [2.89, 11.21, 1.54], [1.68, 16.94, 2.82], [6.03, 3.79, 2.65], [6.04, 8.17, 2.73], [-2.74, 12.51, 2.78], [-2.73, 16.94, 2.79], [1.7, 3.8, 2.68], [1.69, 8.2, 2.69], [1.66, 12.56, 2.79], [3.04, 14.73, 3.63], [7.43, 1.59, 3.58], [-1.34, 5.95, 3.52], [-1.36, 10.35, 3.54], [-1.36, 14.73, 3.64], [3.04, 1.58, 3.56], [3.06, 5.98, 3.54], [3.04, 10.35, 3.58], [0.86, 15.56, 5.03], [5.24, 2.4, 4.94], [5.25, 6.76, 4.92], [5.25, 11.16, 4.99], [-3.55, 15.55, 5.01], [0.85, 2.39, 4.95], [0.88, 6.78, 4.92], [0.86, 11.16, 4.96], [8.23, 0.2, 5.85], [-0.5, 4.59, 5.74], [-0.52, 8.97, 5.74], [-0.51, 13.35, 5.8], [3.84, 0.2, 5.85], [3.86, 4.59, 5.71], [3.88, 8.97, 5.77], [3.86, 13.34, 5.82], [1.67, 16.93, 7.31], [6.07, 3.76, 7.17], [6.08, 8.13, 7.1], [-2.73, 12.52, 7.2], [-2.75, 16.9, 7.22], [1.66, 3.75, 7.08], [1.72, 8.12, 7.14], [1.65, 12.47, 7.35], [2.95, 14.61, 7.94], [7.36, 1.61, 8.04], [-1.27, 5.99, 7.92], [-1.22, 10.4, 8.04], [-1.38, 14.65, 7.86], [3.13, 1.58, 8.02], [3.06, 5.95, 7.91], [3.01, 10.27, 7.94], [1.72, 14.7, 11.28], [5.65, 1.9, 11.34], [5.36, 6.78, 9.34], [5.26, 11.09, 9.45], [-2.68, 15.63, 9.73], [0.91, 2.41, 9.51], [0.89, 6.8, 9.43], [1.64, 9.98, 11.43], [3.96, 17.85, 10.26], [-0.38, 4.75, 10.18], [-0.46, 9.09, 10.01], [-0.84, 12.49, 10.38], [-0.66, 17.63, 10.36], [4.11, 4.61, 9.89], [4.07, 9.0, 10.15], [4.08, 12.87, 10.6], [4.34, 12.75, 12.23], [4.09, 8.04, 11.58], [4.32, 2.42, 12.18], [0.21, 14.93, 11.98], [0.18, 9.92, 12.23], [0.32, 4.94, 11.91], [4.16, 17.64, 11.9], [-1.2, 12.11, 11.96], [7.2, 6.76, 12.0], [6.85, 2.04, 12.5], [2.59, 14.7, 12.67], [2.54, 9.69, 12.79], [2.65, 4.39, 12.75], [-1.02, 17.15, 11.94], [-0.51, 11.15, 13.06], [-0.58, 5.98, 12.95], [8.05, 1.08, 13.1], [3.71, 13.73, 13.34], [3.68, 8.59, 13.08], [3.76, 3.38, 13.37], [-0.42, 16.07, 12.98], [4.83, 14.69, 13.94], [4.93, 9.3, 13.77], [4.93, 4.28, 14.0], [0.67, 16.85, 13.86], [0.59, 12.03, 13.85], [0.56, 6.87, 13.65], [0.48, 2.04, 13.63], [-1.5, 10.43, 14.09], [7.49, 5.02, 14.05], [3.11, 17.72, 14.32], [3.05, 12.82, 14.49], [3.11, 7.41, 14.02], [3.02, 2.43, 14.43], [-1.42, 15.3, 13.98], [-2.63, 14.67, 14.87], [6.08, 9.67, 14.84], [6.22, 4.58, 14.94], [1.76, 17.16, 15.01], [1.65, 12.26, 15.05], [1.7, 7.08, 14.77], [1.5, 2.08, 14.89], [-2.36, 13.17, 15.44], [6.57, 8.3, 15.55], [6.57, 3.22, 15.73], [2.1, 15.79, 15.8], [1.96, 10.86, 15.78], [1.88, 5.73, 15.63], [1.5, 0.62, 15.54], [5.52, 10.7, 15.95], [5.85, 5.78, 15.96], [5.58, 0.77, 16.01], [1.06, 13.36, 16.09], [1.27, 8.3, 15.72], [1.07, 3.22, 15.95], [-2.93, 15.58, 16.16], [5.9, 12.14, 16.59], [6.1, 7.21, 16.65], [5.99, 2.13, 16.79], [1.5, 14.72, 16.86], [1.49, 9.6, 16.65], [1.44, 4.6, 16.7], [-3.0, 17.08, 16.73], [4.55, 12.64, 17.32], [4.7, 7.7, 17.31], [4.69, 2.74, 17.52], [0.19, 15.35, 17.54], [0.1, 9.98, 17.37], [0.09, 5.03, 17.46], [4.36, 17.24, 17.52], [-1.66, 11.95, 17.67], [7.24, 7.08, 17.79], [7.17, 1.84, 17.85], [2.64, 14.37, 17.95], [2.63, 9.3, 17.75], [2.68, 4.44, 17.7], [-1.71, 17.27, 17.67], [-0.63, 10.95, 18.43], [-0.55, 6.03, 18.56], [8.16, 0.79, 18.58], [3.79, 13.38, 18.53], [3.82, 8.46, 18.42], [3.78, 3.59, 18.54], [-0.66, 16.36, 18.48], [4.9, 14.2, 19.34], [4.74, 9.51, 19.23], [4.74, 4.64, 19.34], [0.35, 17.44, 19.13], [0.46, 11.84, 19.23], [0.64, 6.81, 19.3], [0.69, 1.55, 19.13], [-1.44, 10.01, 19.46], [7.3, 5.19, 19.6], [2.91, 17.57, 19.73], [3.04, 12.3, 19.49], [3.2, 7.39, 19.45], [3.05, 2.63, 19.57], [-1.49, 15.42, 19.5], [2.02, 5.05, 11.41], [0.8, 14.72, 2.84], [5.19, 1.59, 2.74], [5.18, 5.95, 2.68], [5.2, 10.34, 2.79], [5.15, 14.71, 2.78], [0.83, 1.56, 2.69], [0.83, 5.94, 2.71], [0.76, 10.28, 2.69], [3.93, 16.88, 3.68], [-0.42, 3.72, 3.6], [-0.45, 8.09, 3.62], [-0.46, 12.47, 3.67], [-0.46, 16.87, 3.7], [3.93, 3.71, 3.6], [3.94, 8.11, 3.63], [3.91, 12.47, 3.69], [6.12, 0.26, 4.96], [6.12, 4.62, 4.86], [6.11, 9.01, 4.9], [-2.66, 13.4, 4.94], [1.72, 0.26, 4.94], [1.73, 4.64, 4.86], [1.74, 9.03, 4.88], [1.73, 13.39, 4.96], [2.99, 15.61, 5.88], [7.39, 2.46, 5.83], [-1.38, 6.81, 5.76], [-1.38, 11.21, 5.85], [-1.4, 15.62, 5.85], [2.99, 2.41, 5.8], [3.02, 6.83, 5.78], [2.97, 11.21, 5.85], [0.82, 14.67, 7.12], [5.19, 1.52, 7.07], [5.23, 5.89, 7.06], [5.18, 10.26, 7.11], [5.15, 14.7, 7.16], [0.76, 1.53, 7.12], [0.83, 5.91, 7.06], [0.83, 10.23, 7.06], [3.85, 16.92, 8.17], [-0.4, 3.73, 8.0], [-0.42, 8.08, 7.94], [-0.53, 12.58, 8.04], [-0.46, 16.8, 8.18], [3.83, 3.77, 7.83], [3.94, 8.04, 8.04], [3.91, 12.45, 8.02], [5.32, 2.64, 9.25], [6.3, 4.73, 9.25], [6.18, 9.03, 9.17], [-2.74, 13.33, 9.34], [1.73, 0.3, 9.23], [1.76, 4.65, 9.25], [1.81, 8.88, 9.4], [1.9, 13.22, 9.65], [3.94, 14.93, 9.83], [7.51, 2.6, 10.1], [-1.26, 6.98, 10.14], [0.71, 11.06, 9.45], [3.09, 2.49, 10.07], [3.07, 6.64, 10.22], [2.97, 11.03, 9.99], [-0.47, 14.65, 9.85], [1.62, 15.76, 9.35], [1.67, 18.01, 9.65]], "top_of_the_easiest_route_A": [[0.9, 15.66, 0.51], [4.96, 2.11, 0.06], [5.24, 7.02, 0.19], [-2.28, 12.12, 22.08], [-3.54, 15.67, 0.5], [0.88, 2.58, 0.45], [0.78, 6.86, 0.58], [0.8, 11.45, 0.41], [8.27, 0.21, 1.28], [-0.5, 4.6, 1.25], [-0.51, 8.98, 1.32], [-0.5, 13.46, 1.44], [3.87, 0.14, 1.44], [3.84, 4.6, 1.36], [3.88, 9.06, 1.36], [3.88, 13.31, 1.33], [-2.71, 14.77, 20.3], [5.92, 9.87, 20.24], [5.9, 5.01, 20.36], [1.41, 17.56, 20.33], [1.66, 12.05, 20.29], [1.94, 6.84, 20.29], [1.78, 1.91, 20.29], [-2.03, 13.55, 21.18], [6.08, 8.74, 21.4], [6.09, 3.86, 21.54], [1.16, 16.25, 21.25], [1.64, 10.84, 21.44], [2.26, 5.49, 21.06], [2.32, 0.68, 21.15], [5.6, 11.29, 20.96], [5.63, 6.3, 21.34], [5.6, 1.4, 21.22], [1.35, 13.19, 21.42], [1.5, 8.0, 21.43], [0.96, 2.95, 21.24], [5.34, 15.82, 21.3], [6.09, 0.32, 0.77], [6.08, 4.74, 0.55], [6.12, 9.21, 0.72], [-2.66, 13.54, 0.8], [1.72, 0.31, 0.61], [1.71, 4.81, 0.56], [1.74, 9.0, 0.38], [1.7, 13.53, 0.73], [3.03, 15.62, 1.56], [7.42, 2.46, 1.52], [-1.41, 6.84, 1.45], [-1.29, 11.28, 1.37], [-1.38, 15.61, 1.59], [3.06, 2.44, 1.38], [3.08, 6.92, 1.45], [2.89, 11.21, 1.54], [1.69, 16.94, 2.81], [6.03, 3.79, 2.65], [6.03, 8.17, 2.73], [-2.74, 12.51, 2.78], [-2.72, 16.94, 2.78], [1.7, 3.8, 2.69], [1.69, 8.2, 2.69], [1.66, 12.57, 2.8], [3.04, 14.73, 3.64], [7.44, 1.59, 3.57], [-1.34, 5.95, 3.52], [-1.36, 10.36, 3.54], [-1.35, 14.73, 3.65], [3.05, 1.59, 3.56], [3.06, 5.98, 3.54], [3.04, 10.36, 3.59], [0.86, 15.56, 5.03], [5.25, 2.4, 4.93], [5.24, 6.76, 4.91], [5.23, 11.18, 5.0], [-3.54, 15.56, 5.01], [0.87, 2.4, 4.95], [0.87, 6.78, 4.93], [0.86, 11.17, 4.97], [8.24, 0.22, 5.82], [-0.51, 4.6, 5.72], [-0.53, 8.98, 5.74], [-0.51, 13.36, 5.82], [3.85, 0.22, 5.83], [3.87, 4.58, 5.73], [3.86, 8.98, 5.77], [3.87, 13.35, 5.84], [1.67, 16.97, 7.27], [6.08, 3.73, 7.16], [6.02, 8.13, 7.05], [-2.73, 12.53, 7.22], [-2.72, 16.93, 7.22], [1.68, 3.75, 7.12], [1.69, 8.14, 7.16], [1.65, 12.49, 7.38], [2.96, 14.66, 7.96], [7.39, 1.55, 7.98], [-1.31, 6.01, 7.92], [-1.27, 10.39, 7.97], [-1.36, 14.66, 7.86], [3.15, 1.6, 8.06], [3.03, 5.94, 7.92], [2.98, 10.3, 7.98], [1.63, 14.84, 11.24], [5.63, 2.14, 11.36], [5.29, 6.77, 9.27], [5.36, 11.13, 9.65], [-2.62, 15.72, 9.72], [0.78, 2.45, 9.51], [0.82, 6.82, 9.43], [1.58, 10.08, 11.45], [3.15, 17.57, 10.17], [-0.51, 4.74, 10.15], [-0.6, 9.22, 10.02], [-0.8, 12.57, 10.4], [-0.86, 17.69, 10.46], [4.02, 4.67, 9.92], [4.06, 9.01, 10.17], [4.06, 13.0, 10.58], [4.28, 12.89, 12.22], [4.01, 7.96, 11.57], [4.23, 2.8, 11.98], [0.14, 14.99, 12.0], [0.28, 10.05, 12.45], [0.17, 5.01, 11.89], [3.78, 17.71, 11.71], [-1.06, 12.28, 12.03], [7.08, 6.86, 11.98], [6.41, 1.83, 12.78], [2.58, 14.91, 12.58], [2.62, 9.8, 12.71], [2.44, 4.48, 12.79], [-1.09, 17.24, 12.06], [-0.69, 11.14, 13.11], [-0.84, 5.93, 12.92], [7.76, 0.97, 13.07], [3.45, 13.76, 13.31], [3.47, 8.48, 13.04], [3.54, 3.42, 13.32], [-0.6, 16.04, 13.02], [4.48, 14.48, 14.29], [4.63, 8.9, 14.06], [4.58, 4.2, 14.26], [0.42, 16.66, 14.1], [-0.03, 11.78, 14.43], [0.11, 6.71, 13.95], [0.2, 1.91, 13.6], [-2.03, 10.24, 13.46], [7.09, 4.81, 13.73], [3.0, 17.44, 14.23], [2.44, 12.77, 14.08], [2.64, 7.28, 13.72], [2.8, 2.24, 14.1], [-1.78, 15.23, 13.77], [-2.8, 14.62, 14.88], [5.92, 9.56, 14.73], [6.03, 4.51, 14.9], [1.67, 17.03, 15.05], [1.38, 12.19, 15.13], [1.44, 7.03, 14.78], [1.34, 2.02, 14.76], [-2.35, 13.18, 15.46], [6.66, 8.36, 15.53], [6.52, 3.22, 15.73], [2.09, 15.71, 15.87], [2.02, 10.88, 15.8], [1.83, 5.8, 15.72], [1.38, 0.63, 15.55], [5.58, 10.72, 15.78], [5.89, 5.82, 15.84], [5.61, 0.72, 16.01], [1.02, 13.3, 16.24], [1.2, 8.36, 15.65], [1.07, 3.26, 15.77], [-2.9, 15.59, 16.15], [5.92, 12.1, 16.56], [6.19, 7.22, 16.59], [6.01, 2.09, 16.78], [1.49, 14.68, 16.95], [1.52, 9.59, 16.64], [1.45, 4.54, 16.67], [-3.01, 17.08, 16.74], [4.55, 12.57, 17.3], [4.82, 7.68, 17.33], [4.73, 2.66, 17.57], [0.2, 15.34, 17.62], [0.16, 9.97, 17.42], [0.13, 4.88, 17.54], [4.38, 17.17, 17.57], [-1.67, 11.87, 17.65], [7.36, 7.02, 17.68], [7.23, 1.81, 17.79], [2.66, 14.33, 18.01], [2.7, 9.21, 17.66], [2.73, 4.33, 17.61], [-1.68, 17.29, 17.62], [-0.62, 10.93, 18.44], [-0.51, 5.97, 18.54], [8.18, 0.77, 18.59], [3.81, 13.32, 18.54], [3.87, 8.41, 18.41], [3.8, 3.56, 18.54], [-0.67, 16.39, 18.5], [4.93, 14.14, 19.33], [4.74, 9.5, 19.22], [4.75, 4.63, 19.32], [0.34, 17.47, 19.14], [0.45, 11.85, 19.25], [0.66, 6.78, 19.28], [0.7, 1.55, 19.13], [-1.43, 9.99, 19.47], [7.29, 5.2, 19.59], [2.91, 17.58, 19.73], [3.05, 12.24, 19.49], [3.21, 7.38, 19.44], [3.05, 2.63, 19.59], [-1.52, 15.47, 19.5], [1.87, 5.13, 11.42], [0.8, 14.72, 2.84], [5.19, 1.59, 2.73], [5.18, 5.96, 2.68], [5.19, 10.34, 2.79], [5.15, 14.71, 2.78], [0.83, 1.57, 2.68], [0.83, 5.94, 2.71], [0.75, 10.29, 2.7], [3.94, 16.89, 3.68], [-0.41, 3.73, 3.59], [-0.45, 8.1, 3.62], [-0.46, 12.48, 3.67], [-0.45, 16.88, 3.7], [3.93, 3.72, 3.6], [3.93, 8.12, 3.64], [3.91, 12.48, 3.69], [6.13, 0.26, 4.94], [6.12, 4.63, 4.85], [6.09, 9.02, 4.89], [-2.66, 13.41, 4.95], [1.73, 0.28, 4.93], [1.74, 4.64, 4.87], [1.72, 9.04, 4.89], [1.74, 13.4, 4.98], [3.0, 15.61, 5.88], [7.39, 2.46, 5.8], [-1.38, 6.82, 5.76], [-1.39, 11.22, 5.83], [-1.39, 15.64, 5.86], [3.0, 2.43, 5.83], [3.0, 6.84, 5.8], [2.97, 11.23, 5.88], [0.82, 14.68, 7.14], [5.19, 1.53, 7.06], [5.19, 5.89, 7.04], [5.14, 10.31, 7.12], [5.15, 14.71, 7.16], [0.76, 1.55, 7.1], [0.82, 5.91, 7.06], [0.81, 10.26, 7.07], [3.88, 16.92, 8.08], [-0.43, 3.78, 7.95], [-0.44, 8.11, 7.97], [-0.55, 12.55, 8.03], [-0.46, 16.86, 8.17], [3.93, 3.74, 7.91], [3.87, 8.07, 8.03], [3.93, 12.46, 8.07], [5.44, 0.87, 9.56], [6.16, 4.71, 9.18], [6.08, 8.98, 9.07], [-2.71, 13.39, 9.35], [1.68, 0.38, 9.22], [1.69, 4.66, 9.26], [1.75, 8.94, 9.44], [1.92, 13.36, 9.61], [4.01, 15.06, 9.8], [7.21, 2.66, 9.87], [0.71, 11.12, 9.48], [1.7, 16.0, 9.38], [3.07, 2.52, 10.08], [2.98, 6.67, 10.22], [3.01, 11.08, 10.03], [-0.48, 14.79, 9.87], [-1.35, 7.02, 10.12], [-2.45, 9.83, 11.24]]}, "notes_on_the_results": {"doubts": ["For the Co interstitial, at the interface: in r²SCAN, PBEsol and RPBE, the cell without the defect is magnetic, which may be an artefact.", "For the Co interstitial, at the interface: the final single point at its lowest form is magnetic, which lowers it by 2.81 eV in r²SCAN, 0.10 eV in PBEsol and 0.41 eV in RPBE, and it wasn't relaxed in that state.", "For the Co interstitial, at the interface: the final single point at its highest point along [100] is magnetic, which lowers it by 3.12 eV in r²SCAN, 0.21 eV in PBEsol and 0.52 eV in RPBE, and it wasn't relaxed in that state.", "For the Co interstitial, at the interface: the final single points moved its barrier along [100] by -0.52 eV, or 26%, so another route might be lower at their settings.", "For the Co interstitial, at the interface: the final single point at its highest point along [010] is magnetic, which lowers it by 3.12 eV in r²SCAN, 0.21 eV in PBEsol and 0.52 eV in RPBE, and it wasn't relaxed in that state.", "For the Co interstitial, at the interface: the final single points moved its barrier along [010] by -0.52 eV, or 26%, so another route might be lower at their settings.", "For the Co interstitial, in the perfect crystal: the final single point at its lowest form is magnetic, which lowers it by 0.38 eV in r²SCAN, 0.07 eV in PBEsol and 0.12 eV in RPBE, and it wasn't relaxed in that state.", "For the Co interstitial, in the perfect crystal: the final single point at its highest point in any direction is magnetic, which lowers it by 0.29 eV in r²SCAN and 0.08 eV in RPBE, and it wasn't relaxed in that state.", "The migration barrier in the easiest direction may be too high, as a route that might be lower wasn't finished.", "The migration barrier along [100] may be too high, as a route that might be lower wasn't finished.", "r²SCAN gives CoSi moments here that are probably that functional's error, and which have moved its values at such interfaces by up to about 30%. So the other methods are the better guide.", "In the perfect crystal's larger cell, r²SCAN's final single point has forces of up to 0.58 eV/Å, so that form may lie somewhat lower."]}, "run_times": ["search for forms and paths on the learned potential PET-MAD, 2 runs (282 atoms): 301 to 29,604 s each on 16 vCPUs (AMD EPYC, AMD EPYC 9755).", "r²SCAN relaxations of forms, paths and saddles in the DFT code, 60 runs (282 atoms): 148 to 8,455 s each on 16 vCPUs (AMD EPYC, AMD EPYC 9755, Intel Xeon, Intel Xeon 6975P-C, Intel Xeon Platinum 8375C, Intel Xeon Platinum 8488C).", "search for forms and paths on the learned potential PET-MAD, 19 runs (282 atoms): 4 to 13,510 s each on 8 vCPUs (AMD EPYC, AMD EPYC 9755, Intel Xeon).", "r²SCAN relaxations of forms, paths and saddles in the DFT code, 30 runs (282 atoms): 13 to 250 s each on one H100.", "force constants on the learned potential PET-MAD, from which DFT's optimiser starts, 15 runs (282 atoms): 90 to 172 s each on 8 vCPUs (AMD EPYC, AMD EPYC 9755, Intel Xeon).", "r²SCAN single point, with a search for lower electronic states, in the DFT code, 25 runs (129 to 433 atoms): 54 to 684 s each on one H100.", "PBEsol stresses of the perfect crystal, for its lattice, in the DFT code (8 atoms): 11 s on 16 vCPUs (AMD EPYC).", "PBEsol single point, with a search for lower electronic states, in the DFT code, 7 runs (282 atoms): 93 to 140 s each on one H100.", "RPBE stresses of the perfect crystal, for its lattice, in the DFT code (8 atoms): 11 s on 16 vCPUs (AMD EPYC).", "RPBE single point, with a search for lower electronic states, in the DFT code, 7 runs (282 atoms): 156 to 312 s each on one H100.", "r²SCAN single point, with a search for lower electronic states, in the DFT code, 6 runs (128 to 281 atoms): 32 to 598 s each on one H200.", "PBEsol single point, with a search for lower electronic states, in the DFT code, 2 runs (128 to 281 atoms): 23 to 128 s each on one H200.", "RPBE single point, with a search for lower electronic states, in the DFT code, 2 runs (128 to 281 atoms): 27 to 135 s each on one H200.", "search for forms and paths on the learned potential PET-OMAT, 6 runs (129 atoms): 3 to 3,587 s each on 8 vCPUs (AMD EPYC).", "r²SCAN relaxations of forms, paths and saddles in the DFT code, 7 runs (129 atoms): 192 to 914 s each on 8 vCPUs (AMD EPYC, Intel Xeon).", "PBEsol single point, with a search for lower electronic states, in the DFT code, 2 runs (129 atoms): 465 to 702 s each on 16 vCPUs (AMD EPYC, Intel Xeon).", "RPBE single point, with a search for lower electronic states, in the DFT code, 2 runs (129 atoms): 608 to 767 s each on 16 vCPUs (AMD EPYC).", "r²SCAN relaxation (129 atoms): 165 s on 8 vCPUs (AMD EPYC).", "r²SCAN relaxation (433 atoms): 21 s on one H100."]}